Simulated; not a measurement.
{"material": "amorphous Hf₀.₇Sc₀.₃O₁.₈₅ on GaN", "family": "amorphous insulators on GaN and silicon carbide", "design": {"channel": "GaN", "host": "Hf", "guest": "Sc", "share": 0.3, "nitrogen": 0}, "what": "one periodic stack of amorphous Hf₀.₇Sc₀.₃O₁.₈₅ and GaN(0001), with two interfaces", "formula": "Ga120Hf28Sc12H18N120O83", "method": "Quenched from the melt with the learned potential PET-MAD, and partly relaxed in r²SCAN with the channel's inner planes held. The barriers use this stack's line-up, HSE06 edges for the channel, and dielectric-dependent PBE0 edges for the vibrating glass. The channel is two mirrored halves, whose backs are capped with hydrogen and face each other across a gap.", "check_against_measurements": {"summary": "Barriers for holes were compared with 18 photoemission values from three groups, mostly of simple oxides on GaN. A change of insulator within one group's values was 0.63 eV off, against 1.03 eV for predicting no change, but among the metal oxides alone it was hardly better than predicting no change. Barriers for electrons failed the same check (1.6 eV off, no better than no change), and oxynitrides, the interface's own dipole and the other properties are unchecked.", "properties": {"barrier for holes": {"bar": "missed, with an error in a change of 0.63 eV, where 0.5 was allowed and predicting no change gives 1.03", "least_change_taken_as_resolved": "0.65 eV"}}, "failed": {"barrier for electrons": "an error in a change of 1.63 eV, against a bar of 0.50 and 1.60 for predicting no change"}}, "known_limit": "Against 12 measured cases on GaN and SiC, ten of this method's conduction edges were within about 0.8 eV, as often high as low. MgO's was about 3 eV too low, and that of an oxide of Al and Ti 1.5 eV too high. So a change in the barrier for electrons between insulators was no better than predicting none.", "caveats": ["By our own rule, a cell is partly crystallised if its cations' strongest Bragg peak is over half a perfect crystal's. Glassy ones have 0.15 to 0.4 of it, and some lie between.", "The hybrid's gaps of these glasses can miss those of real films by about 2 eV either way. Silica's is 9.9 eV against a measured 8.9 (Afanas'ev and Stesmans, 2000), and MgO's barriers on GaN are 2.3 eV for holes and 0.1 for electrons, against a measured 1.2 and 2.8 (Supardan and colleagues, 2019)."], "against_photoemission": "This very pair wasn't compared. In the check's HfO₂ on GaN, the barrier for holes is 0.31 eV above the median of 2 series of measurements (whose values span 1.3 eV). This design may miss by another amount.", "quench_ps": 13.8, "partly_crystallised": false, "strongest_bragg_peak_of_the_cations": 0.243, "barriers_ev": {"electrons": 2.05, "holes": 1.002}, "r2scan_gap_at_one_k_point_ev": 2.405, "largest_force_left_ev_angstrom": 0.067, "structure_from_learned_potential": {"lattice_angstrom": [[9.567, 5.524, 0.0], [-9.567, 5.524, 0.0], [0.0, 0.0, 46.776]], "sites_fractional": [["Ga", 0.9913, 0.4913, 0.597], ["Ga", 0.1632, 0.8231, 0.5963], ["Ga", 0.0009, 0.9898, 0.5983], ["Ga", 0.1631, 0.3271, 0.6017], ["Ga", 0.3261, 0.6592, 0.5998], ["Ga", 0.3288, 0.1577, 0.5998], ["Ga", 0.4972, 0.4971, 0.6004], ["Ga", 0.663, 0.8272, 0.6015], ["Ga", 0.501, 0.9984, 0.6005], ["Ga", 0.6645, 0.3332, 0.5992], ["Ga", 0.8311, 0.6625, 0.6006], ["Ga", 0.8332, 0.1602, 0.5995], ["N", 0.1633, 0.6568, 0.5845], ["N", 0.3334, 0.9939, 0.5858], ["N", 0.1657, 0.1615, 0.5861], ["N", 0.3294, 0.4945, 0.587], ["N", 0.4958, 0.8285, 0.5875], ["N", 0.4936, 0.3282, 0.5867], ["N", 0.6638, 0.6638, 0.5865], ["N", 0.8313, 0.9904, 0.5864], ["N", 0.6674, 0.1658, 0.5866], ["N", 0.8269, 0.4965, 0.5849], ["N", 0.9965, 0.8239, 0.5848], ["N", 0.9975, 0.3263, 0.5858], ["Ga", 0.1668, 0.6652, 0.5434], ["Ga", 0.3341, 0.9999, 0.5441], ["Ga", 0.167, 0.1666, 0.5445], ["Ga", 0.3327, 0.4989, 0.5449], ["Ga", 0.4996, 0.8328, 0.5449], ["Ga", 0.499, 0.3329, 0.5446], ["Ga", 0.6665, 0.6667, 0.5448], ["Ga", 0.8327, 0.9982, 0.5445], ["Ga", 0.6671, 0.1669, 0.5445], ["Ga", 0.8322, 0.5, 0.5438], ["Ga", 0.9987, 0.8318, 0.5436], ["Ga", 0.0001, 0.332, 0.5443], ["N", 0.0, 0.5, 0.5306], ["N", 0.1667, 0.8333, 0.5306], ["N", 0.0, 0.0, 0.5306], ["N", 0.1667, 0.3333, 0.5306], ["N", 0.3333, 0.6667, 0.5306], ["N", 0.3333, 0.1667, 0.5306], ["N", 0.5, 0.5, 0.5306], ["N", 0.6667, 0.8333, 0.5306], ["N", 0.5, 0.0, 0.5306], ["N", 0.6667, 0.3333, 0.5306], ["N", 0.8333, 0.6667, 0.5306], ["N", 0.8333, 0.1667, 0.5306], ["Ga", 0.0, 0.5, 0.4888], ["Ga", 0.1667, 0.8333, 0.4888], ["Ga", 0.0, 0.0, 0.4888], ["Ga", 0.1667, 0.3333, 0.4888], ["Ga", 0.3333, 0.6667, 0.4888], ["Ga", 0.3333, 0.1667, 0.4888], ["Ga", 0.5, 0.5, 0.4888], ["Ga", 0.6667, 0.8333, 0.4888], ["Ga", 0.5, 0.0, 0.4888], ["Ga", 0.6667, 0.3333, 0.4888], ["Ga", 0.8333, 0.6667, 0.4888], ["Ga", 0.8333, 0.1667, 0.4888], ["N", 0.1667, 0.6667, 0.4751], ["N", 0.3333, 1.0, 0.4751], ["N", 0.1667, 0.1667, 0.4751], ["N", 0.3333, 0.5, 0.4751], ["N", 0.5, 0.8333, 0.4751], ["N", 0.5, 0.3333, 0.4751], ["N", 0.6667, 0.6667, 0.4751], ["N", 0.8333, 1.0, 0.4751], ["N", 0.6667, 0.1667, 0.4751], ["N", 0.8333, 0.5, 0.4751], ["N", 0.0, 0.8333, 0.4751], ["N", 1.0, 0.3333, 0.4751], ["Ga", 0.1667, 0.6667, 0.4333], ["Ga", 0.3333, 1.0, 0.4333], ["Ga", 0.1667, 0.1667, 0.4333], ["Ga", 0.3333, 0.5, 0.4333], ["Ga", 0.5, 0.8333, 0.4333], ["Ga", 0.5, 0.3333, 0.4333], ["Ga", 0.6667, 0.6667, 0.4333], ["Ga", 0.8333, 1.0, 0.4333], ["Ga", 0.6667, 0.1667, 0.4333], ["Ga", 0.8333, 0.5, 0.4333], ["Ga", 0.0, 0.8333, 0.4333], ["Ga", 1.0, 0.3333, 0.4333], ["N", 0.0, 0.5, 0.4196], ["N", 0.1667, 0.8333, 0.4196], ["N", 0.0, 0.0, 0.4196], ["N", 0.1667, 0.3333, 0.4196], ["N", 0.3333, 0.6667, 0.4196], ["N", 0.3333, 0.1667, 0.4196], ["N", 0.5, 0.5, 0.4196], ["N", 0.6667, 0.8333, 0.4196], ["N", 0.5, 0.0, 0.4196], ["N", 0.6667, 0.3333, 0.4196], ["N", 0.8333, 0.6667, 0.4196], ["N", 0.8333, 0.1667, 0.4196], ["Ga", 0.0, 0.5, 0.3777], ["Ga", 0.1667, 0.8333, 0.3777], ["Ga", 0.0, 0.0, 0.3777], ["Ga", 0.1667, 0.3333, 0.3777], ["Ga", 0.3333, 0.6667, 0.3777], ["Ga", 0.3333, 0.1667, 0.3777], ["Ga", 0.5, 0.5, 0.3777], ["Ga", 0.6667, 0.8333, 0.3777], ["Ga", 0.5, 0.0, 0.3777], ["Ga", 0.6667, 0.3333, 0.3777], ["Ga", 0.8333, 0.6667, 0.3777], ["Ga", 0.8333, 0.1667, 0.3777], ["N", 0.1667, 0.6667, 0.3641], ["N", 0.3333, 1.0, 0.3641], ["N", 0.1667, 0.1667, 0.3641], ["N", 0.3333, 0.5, 0.3641], ["N", 0.5, 0.8333, 0.3641], ["N", 0.5, 0.3333, 0.3641], ["N", 0.6667, 0.6667, 0.3641], ["N", 0.8333, 1.0, 0.3641], ["N", 0.6667, 0.1667, 0.3641], ["N", 0.8333, 0.5, 0.3641], ["N", 0.0, 0.8333, 0.3641], ["N", 1.0, 0.3333, 0.3641], ["H", 0.3333, 1.0, 0.3422], ["H", 0.1667, 0.1667, 0.3422], ["H", 0.3333, 0.5, 0.3422], ["H", 0.5, 0.8333, 0.3422], ["H", 0.6667, 0.6667, 0.3422], ["H", 0.6667, 0.1667, 0.3422], ["H", 0.8333, 0.5, 0.3422], ["H", 0.0, 0.8333, 0.3422], ["H", 1.0, 0.3333, 0.3422], ["Ga", 0.0034, 0.5027, 0.0077], ["Ga", 0.1702, 0.8423, 0.9994], ["Ga", 0.0075, 0.0109, 0.9985], ["Ga", 0.1736, 0.3429, 0.9985], ["Ga", 0.3413, 0.6723, 0.0005], ["Ga", 0.341, 0.1727, 0.9963], ["Ga", 0.5084, 0.5041, 0.9991], ["Ga", 0.6745, 0.8339, 0.0009], ["Ga", 0.5091, 0.0008, 0.0003], ["Ga", 0.6702, 0.3331, 0.0005], ["Ga", 0.84, 0.6707, 0.0021], ["Ga", 0.8381, 0.1728, 0.001], ["N", 0.1712, 0.6729, 0.0128], ["N", 0.3427, 0.0062, 0.0124], ["N", 0.1759, 0.1762, 0.0123], ["N", 0.3396, 0.5047, 0.0131], ["N", 0.5069, 0.8346, 0.0145], ["N", 0.5039, 0.3346, 0.0133], ["N", 0.6719, 0.6683, 0.0149], ["N", 0.8388, 0.0052, 0.0131], ["N", 0.6715, 0.1687, 0.0147], ["N", 0.8357, 0.4998, 0.0149], ["N", 0.005, 0.843, 0.0141], ["N", 0.0066, 0.3373, 0.015], ["Ga", 0.1693, 0.6698, 0.056], ["Ga", 0.3354, 0.0023, 0.0546], ["Ga", 0.1687, 0.1679, 0.0545], ["Ga", 0.3344, 0.5, 0.055], ["Ga", 0.5014, 0.8339, 0.0558], ["Ga", 0.4994, 0.3328, 0.0549], ["Ga", 0.6664, 0.6664, 0.0559], ["Ga", 0.8344, 0.0002, 0.0552], ["Ga", 0.667, 0.1667, 0.0558], ["Ga", 0.8315, 0.4995, 0.0567], ["Ga", 0.0009, 0.8355, 0.0554], ["Ga", 0.001, 0.3319, 0.0566], ["N", 0.0, 0.5, 0.0692], ["N", 0.1667, 0.8333, 0.0692], ["N", 0.0, 0.0, 0.0692], ["N", 0.1667, 0.3333, 0.0692], ["N", 0.3333, 0.6667, 0.0692], ["N", 0.3333, 0.1667, 0.0692], ["N", 0.5, 0.5, 0.0692], ["N", 0.6667, 0.8333, 0.0692], ["N", 0.5, 0.0, 0.0692], ["N", 0.6667, 0.3333, 0.0692], ["N", 0.8333, 0.6667, 0.0692], ["N", 0.8333, 0.1667, 0.0692], ["Ga", 0.0, 0.5, 0.111], ["Ga", 0.1667, 0.8333, 0.111], ["Ga", 0.0, 0.0, 0.111], ["Ga", 0.1667, 0.3333, 0.111], ["Ga", 0.3333, 0.6667, 0.111], ["Ga", 0.3333, 0.1667, 0.111], ["Ga", 0.5, 0.5, 0.111], ["Ga", 0.6667, 0.8333, 0.111], ["Ga", 0.5, 0.0, 0.111], ["Ga", 0.6667, 0.3333, 0.111], ["Ga", 0.8333, 0.6667, 0.111], ["Ga", 0.8333, 0.1667, 0.111], ["N", 0.1667, 0.6667, 0.1247], ["N", 0.3333, 1.0, 0.1247], ["N", 0.1667, 0.1667, 0.1247], ["N", 0.3333, 0.5, 0.1247], ["N", 0.5, 0.8333, 0.1247], ["N", 0.5, 0.3333, 0.1247], ["N", 0.6667, 0.6667, 0.1247], ["N", 0.8333, 1.0, 0.1247], ["N", 0.6667, 0.1667, 0.1247], ["N", 0.8333, 0.5, 0.1247], ["N", 0.0, 0.8333, 0.1247], ["N", 1.0, 0.3333, 0.1247], ["Ga", 0.1667, 0.6667, 0.1666], ["Ga", 0.3333, 1.0, 0.1666], ["Ga", 0.1667, 0.1667, 0.1666], ["Ga", 0.3333, 0.5, 0.1666], ["Ga", 0.5, 0.8333, 0.1666], ["Ga", 0.5, 0.3333, 0.1666], ["Ga", 0.6667, 0.6667, 0.1666], ["Ga", 0.8333, 1.0, 0.1666], ["Ga", 0.6667, 0.1667, 0.1666], ["Ga", 0.8333, 0.5, 0.1666], ["Ga", 0.0, 0.8333, 0.1666], ["Ga", 1.0, 0.3333, 0.1666], ["N", 0.0, 0.5, 0.1803], ["N", 0.1667, 0.8333, 0.1803], ["N", 0.0, 0.0, 0.1803], ["N", 0.1667, 0.3333, 0.1803], ["N", 0.3333, 0.6667, 0.1803], ["N", 0.3333, 0.1667, 0.1803], ["N", 0.5, 0.5, 0.1803], ["N", 0.6667, 0.8333, 0.1803], ["N", 0.5, 0.0, 0.1803], ["N", 0.6667, 0.3333, 0.1803], ["N", 0.8333, 0.6667, 0.1803], ["N", 0.8333, 0.1667, 0.1803], ["Ga", 0.0, 0.5, 0.2221], ["Ga", 0.1667, 0.8333, 0.2221], ["Ga", 0.0, 0.0, 0.2221], ["Ga", 0.1667, 0.3333, 0.2221], ["Ga", 0.3333, 0.6667, 0.2221], ["Ga", 0.3333, 0.1667, 0.2221], ["Ga", 0.5, 0.5, 0.2221], ["Ga", 0.6667, 0.8333, 0.2221], ["Ga", 0.5, 0.0, 0.2221], ["Ga", 0.6667, 0.3333, 0.2221], ["Ga", 0.8333, 0.6667, 0.2221], ["Ga", 0.8333, 0.1667, 0.2221], ["N", 0.1667, 0.6667, 0.2358], ["N", 0.3333, 1.0, 0.2358], ["N", 0.1667, 0.1667, 0.2358], ["N", 0.3333, 0.5, 0.2358], ["N", 0.5, 0.8333, 0.2358], ["N", 0.5, 0.3333, 0.2358], ["N", 0.6667, 0.6667, 0.2358], ["N", 0.8333, 1.0, 0.2358], ["N", 0.6667, 0.1667, 0.2358], ["N", 0.8333, 0.5, 0.2358], ["N", 0.0, 0.8333, 0.2358], ["N", 1.0, 0.3333, 0.2358], ["H", 0.3333, 1.0, 0.2576], ["H", 0.1667, 0.1667, 0.2576], ["H", 0.3333, 0.5, 0.2576], ["H", 0.5, 0.8333, 0.2576], ["H", 0.6667, 0.6667, 0.2576], ["H", 0.6667, 0.1667, 0.2576], ["H", 0.8333, 0.5, 0.2576], ["H", 0.0, 0.8333, 0.2576], ["H", 1.0, 0.3333, 0.2576], ["O", 0.3921, 0.4621, 0.8081], ["O", 0.6848, 0.8137, 0.9612], ["O", 0.1285, 0.0722, 0.6887], ["O", 0.973, 0.4963, 0.6355], ["Sc", 0.6925, 0.9654, 0.8777], ["O", 0.3418, 0.5127, 0.6953], ["Sc", 0.9746, 0.1574, 0.8224], ["Hf", 0.1735, 0.9511, 0.6622], ["O", 0.6144, 0.0631, 0.8543], ["O", 0.2699, 0.9753, 0.9017], ["O", 0.3554, 0.9864, 0.8009], ["O", 0.8346, 0.1217, 0.638], ["O", 0.8223, 0.7712, 0.8628], ["O", 0.7859, 0.0149, 0.8003], ["Hf", 0.344, 0.8534, 0.7108], ["O", 0.31, 0.1833, 0.7998], ["Hf", 0.4697, 0.6494, 0.6651], ["Sc", 0.7516, 0.4891, 0.7741], ["O", 0.5381, 0.0319, 0.6402], ["O", 0.578, 0.2245, 0.9107], ["O", 0.8145, 0.6552, 0.6395], ["O", 0.3316, 0.114, 0.6395], ["O", 0.61, 0.1193, 0.7886], ["Hf", 0.7983, 0.1876, 0.7715], ["Sc", 0.545, 0.3616, 0.938], ["O", 0.8802, 0.0428, 0.8596], ["O", 0.1648, 0.6586, 0.9118], ["Sc", 0.1952, 0.307, 0.8725], ["Hf", 0.4874, 0.3711, 0.83], ["Sc", 0.4511, 0.1583, 0.775], ["O", 0.8565, 0.0526, 0.689], ["O", 0.96, 0.294, 0.7348], ["O", 0.1567, 0.7813, 0.6877], ["Hf", 0.6803, 0.002, 0.6658], ["O", 0.5076, 0.5226, 0.6401], ["O", 0.8541, 0.66, 0.9642], ["Hf", 0.75, 0.8558, 0.7732], ["O", 0.4198, 0.6296, 0.912], ["O", 0.301, 0.64, 0.6414], ["Hf", 0.5235, 0.5485, 0.7307], ["Sc", 0.1083, 0.0066, 0.7733], ["O", 0.664, 0.3073, 0.9614], ["O", 0.1063, 0.1305, 0.9053], ["O", 0.3212, 0.5034, 0.7528], ["O", 0.1705, 0.8781, 0.962], ["O", 0.9152, 0.5617, 0.8013], ["O", 0.7793, 0.7254, 0.7981], ["O", 0.0402, 0.4609, 0.6908], ["Hf", 0.989, 0.9601, 0.8771], ["O", 0.6646, 0.5532, 0.9111], ["O", 0.5569, 0.9886, 0.9623], ["O", 0.3405, 0.9079, 0.8514], ["O", 0.1555, 0.7976, 0.6352], ["Sc", 0.2781, 0.3292, 0.7768], ["O", 0.3546, 0.6888, 0.9611], ["Hf", 0.2344, 0.5449, 0.929], ["O", 0.3567, 0.0364, 0.6916], ["Sc", 0.0153, 0.1304, 0.658], ["Sc", 0.9501, 0.0926, 0.7267], ["O", 0.9667, 0.86, 0.9163], ["O", 0.6387, 0.3457, 0.6389], ["O", 0.0282, 0.0591, 0.9595], ["Sc", 0.3877, 0.6184, 0.8329], ["O", 0.2746, 0.0627, 0.7458], ["O", 0.5455, 0.9608, 0.9085], ["O", 0.0964, 0.3487, 0.8423], ["Hf", 0.8315, 0.344, 0.7079], ["O", 0.9316, 0.9252, 0.7506], ["O", 0.137, 0.1212, 0.8485], ["O", 0.422, 0.1878, 0.8521], ["O", 0.6968, 0.5791, 0.7455], ["O", 0.6127, 0.6288, 0.6911], ["O", 0.6762, 0.1741, 0.6873], ["O", 0.4885, 0.8364, 0.6876], ["O", 0.211, 0.5908, 0.7957], ["O", 0.5298, 0.5008, 0.961], ["O", 0.9952, 0.6048, 0.8523], ["O", 0.1687, 0.2559, 0.726], ["Hf", 0.1736, 0.7428, 0.8742], ["O", 0.4257, 0.3382, 0.7456], ["Hf", 0.1757, 0.0092, 0.9348], ["O", 0.7971, 0.4855, 0.6924], ["O", 0.6655, 0.5302, 0.8442], ["Hf", 0.6765, 0.1506, 0.9361], ["Hf", 0.6152, 0.6333, 0.8756], ["O", 0.1198, 0.3682, 0.9058], ["Hf", 0.5127, 0.9697, 0.8188], ["O", 0.1463, 0.3005, 0.6401], ["Hf", 0.0518, 0.4983, 0.8228], ["Hf", 0.3647, 0.7026, 0.7663], ["Hf", 0.8996, 0.7064, 0.8288], ["Hf", 0.5145, 0.1805, 0.6636], ["O", 0.5595, 0.726, 0.7527], ["O", 0.4074, 0.456, 0.8638], ["O", 0.4791, 0.7874, 0.8033], ["Hf", 0.7809, 0.7263, 0.9349], ["O", 0.8554, 0.2062, 0.9622], ["O", 0.5844, 0.3508, 0.7952], ["O", 0.7536, 0.3304, 0.7484], ["O", 0.554, 0.7583, 0.8561], ["O", 0.1499, 0.375, 0.96], ["O", 0.0308, 0.9788, 0.6376], ["Sc", 0.4633, 0.0711, 0.8829], ["Hf", 0.1209, 0.6181, 0.6595], ["Hf", 0.1716, 0.4456, 0.7201], ["O", 0.3444, 0.1835, 0.9556], ["O", 0.4152, 0.8932, 0.7496], ["Hf", 0.5317, 0.8087, 0.9353], ["O", 0.239, 0.6557, 0.7286], ["O", 0.6861, 0.8119, 0.9065], ["Hf", 0.3086, 0.1936, 0.7133], ["O", 0.4854, 0.3168, 0.6885], ["O", 0.9246, 0.3047, 0.803], ["O", 0.0777, 0.1693, 0.7838], ["O", 0.6306, 0.8246, 0.6419], ["O", 0.2314, 0.6227, 0.8522], ["Hf", 0.0049, 0.2019, 0.9342], ["O", 0.8197, 0.1269, 0.9118], ["Hf", 0.2449, 0.0199, 0.8326], ["O", 0.0631, 0.8886, 0.8071], ["O", 0.7672, 0.0287, 0.7461], ["O", 0.0842, 0.862, 0.8584], ["Hf", 0.6789, 0.5201, 0.665]]}, "structure_after_r2scan": {"lattice_angstrom": [[9.567, 5.524, 0.0], [-9.567, 5.524, 0.0], [0.0, 0.0, 46.776]], "sites_fractional": [["Ga", 0.991, 0.4934, 0.5972], ["Ga", 0.1624, 0.8256, 0.5964], ["Ga", 0.9994, 0.9921, 0.5986], ["Ga", 0.1623, 0.3288, 0.6015], ["Ga", 0.3251, 0.6613, 0.6], ["Ga", 0.328, 0.1593, 0.5997], ["Ga", 0.4961, 0.4997, 0.6005], ["Ga", 0.6622, 0.8297, 0.6018], ["Ga", 0.5004, 0.0008, 0.6007], ["Ga", 0.6637, 0.3356, 0.5995], ["Ga", 0.83, 0.6645, 0.6008], ["Ga", 0.8324, 0.1624, 0.5996], ["N", 0.1625, 0.6591, 0.5846], ["N", 0.3329, 0.9956, 0.5857], ["N", 0.1648, 0.1629, 0.5861], ["N", 0.3286, 0.4968, 0.5869], ["N", 0.4952, 0.8306, 0.5876], ["N", 0.4929, 0.3305, 0.5868], ["N", 0.6629, 0.6661, 0.5866], ["N", 0.8303, 0.9926, 0.5865], ["N", 0.6666, 0.1682, 0.5867], ["N", 0.8263, 0.4986, 0.5851], ["N", 0.9955, 0.8262, 0.5849], ["N", 0.9967, 0.3283, 0.5858], ["Ga", 0.1667, 0.6655, 0.5435], ["Ga", 0.3342, 0.0001, 0.5442], ["Ga", 0.1668, 0.1668, 0.5445], ["Ga", 0.3325, 0.4992, 0.5449], ["Ga", 0.4996, 0.8331, 0.5451], ["Ga", 0.4989, 0.3333, 0.5447], ["Ga", 0.6665, 0.6671, 0.545], ["Ga", 0.8326, 0.9984, 0.5447], ["Ga", 0.667, 0.1674, 0.5447], ["Ga", 0.832, 0.5003, 0.544], ["Ga", 0.9985, 0.832, 0.5438], ["Ga", 1.0, 0.3323, 0.5444], ["N", 0.0, 0.5, 0.5306], ["N", 0.1667, 0.8333, 0.5306], ["N", 0.0, 0.0, 0.5306], ["N", 0.1667, 0.3333, 0.5306], ["N", 0.3333, 0.6667, 0.5306], ["N", 0.3333, 0.1667, 0.5306], ["N", 0.5, 0.5, 0.5306], ["N", 0.6667, 0.8333, 0.5306], ["N", 0.5, 0.0, 0.5306], ["N", 0.6667, 0.3333, 0.5306], ["N", 0.8333, 0.6667, 0.5306], ["N", 0.8333, 0.1667, 0.5306], ["Ga", 0.0, 0.5, 0.4888], ["Ga", 0.1667, 0.8333, 0.4888], ["Ga", 0.0, 0.0, 0.4888], ["Ga", 0.1667, 0.3333, 0.4888], ["Ga", 0.3333, 0.6667, 0.4888], ["Ga", 0.3333, 0.1667, 0.4888], ["Ga", 0.5, 0.5, 0.4888], ["Ga", 0.6667, 0.8333, 0.4888], ["Ga", 0.5, 0.0, 0.4888], ["Ga", 0.6667, 0.3333, 0.4888], ["Ga", 0.8333, 0.6667, 0.4888], ["Ga", 0.8333, 0.1667, 0.4888], ["N", 0.1667, 0.6667, 0.4751], ["N", 0.3333, 1.0, 0.4751], ["N", 0.1667, 0.1667, 0.4751], ["N", 0.3333, 0.5, 0.4751], ["N", 0.5, 0.8333, 0.4751], ["N", 0.5, 0.3333, 0.4751], ["N", 0.6667, 0.6667, 0.4751], ["N", 0.8333, 1.0, 0.4751], ["N", 0.6667, 0.1667, 0.4751], ["N", 0.8333, 0.5, 0.4751], ["N", 0.0, 0.8333, 0.4751], ["N", 1.0, 0.3333, 0.4751], ["Ga", 0.1667, 0.6667, 0.4333], ["Ga", 0.3333, 1.0, 0.4333], ["Ga", 0.1667, 0.1667, 0.4333], ["Ga", 0.3333, 0.5, 0.4333], ["Ga", 0.5, 0.8333, 0.4333], ["Ga", 0.5, 0.3333, 0.4333], ["Ga", 0.6667, 0.6667, 0.4333], ["Ga", 0.8333, 1.0, 0.4333], ["Ga", 0.6667, 0.1667, 0.4333], ["Ga", 0.8333, 0.5, 0.4333], ["Ga", 0.0, 0.8333, 0.4333], ["Ga", 1.0, 0.3333, 0.4333], ["N", 0.0, 0.5, 0.4196], ["N", 0.1667, 0.8333, 0.4196], ["N", 0.0, 0.0, 0.4196], ["N", 0.1667, 0.3333, 0.4196], ["N", 0.3333, 0.6667, 0.4196], ["N", 0.3333, 0.1667, 0.4196], ["N", 0.5, 0.5, 0.4196], ["N", 0.6667, 0.8333, 0.4196], ["N", 0.5, 0.0, 0.4196], ["N", 0.6667, 0.3333, 0.4196], ["N", 0.8333, 0.6667, 0.4196], ["N", 0.8333, 0.1667, 0.4196], ["Ga", 0.0, 0.5, 0.3777], ["Ga", 0.1667, 0.8333, 0.3777], ["Ga", 0.0, 0.0, 0.3777], ["Ga", 0.1667, 0.3333, 0.3777], ["Ga", 0.3333, 0.6667, 0.3777], ["Ga", 0.3333, 0.1667, 0.3777], ["Ga", 0.5, 0.5, 0.3777], ["Ga", 0.6667, 0.8333, 0.3777], ["Ga", 0.5, 0.0, 0.3777], ["Ga", 0.6667, 0.3333, 0.3777], ["Ga", 0.8333, 0.6667, 0.3777], ["Ga", 0.8333, 0.1667, 0.3777], ["N", 0.1667, 0.6667, 0.3641], ["N", 0.3333, 1.0, 0.3641], ["N", 0.1667, 0.1667, 0.3641], ["N", 0.3333, 0.5, 0.3641], ["N", 0.5, 0.8333, 0.3641], ["N", 0.5, 0.3333, 0.3641], ["N", 0.6667, 0.6667, 0.3641], ["N", 0.8333, 1.0, 0.3641], ["N", 0.6667, 0.1667, 0.3641], ["N", 0.8333, 0.5, 0.3641], ["N", 0.0, 0.8333, 0.3641], ["N", 1.0, 0.3333, 0.3641], ["H", 0.3333, 1.0, 0.3422], ["H", 0.1667, 0.1667, 0.3422], ["H", 0.3333, 0.5, 0.3422], ["H", 0.5, 0.8333, 0.3422], ["H", 0.6667, 0.6667, 0.3422], ["H", 0.6667, 0.1667, 0.3422], ["H", 0.8333, 0.5, 0.3422], ["H", 0.0, 0.8333, 0.3422], ["H", 1.0, 0.3333, 0.3422], ["Ga", 0.0023, 0.5018, 0.0071], ["Ga", 0.1681, 0.8422, 0.9991], ["Ga", 0.006, 0.0114, 0.9983], ["Ga", 0.1718, 0.3437, 0.9984], ["Ga", 0.3395, 0.6726, 0.0003], ["Ga", 0.3396, 0.173, 0.9962], ["Ga", 0.5052, 0.5029, 0.9993], ["Ga", 0.672, 0.8332, 0.0008], ["Ga", 0.5079, 0.0013, 0.0001], ["Ga", 0.6688, 0.3332, 0.0005], ["Ga", 0.8379, 0.6707, 0.0016], ["Ga", 0.8362, 0.1724, 0.0009], ["N", 0.1696, 0.673, 0.0128], ["N", 0.341, 0.006, 0.0122], ["N", 0.1748, 0.1767, 0.0121], ["N", 0.3376, 0.5053, 0.0132], ["N", 0.5056, 0.8351, 0.0144], ["N", 0.5026, 0.334, 0.0135], ["N", 0.6698, 0.6677, 0.0148], ["N", 0.837, 0.0046, 0.0131], ["N", 0.6701, 0.1689, 0.0147], ["N", 0.8351, 0.5007, 0.0145], ["N", 0.0029, 0.8428, 0.0139], ["N", 0.0048, 0.3366, 0.015], ["Ga", 0.169, 0.6697, 0.0558], ["Ga", 0.3352, 0.0023, 0.0544], ["Ga", 0.1686, 0.1682, 0.0543], ["Ga", 0.334, 0.5001, 0.0549], ["Ga", 0.5013, 0.834, 0.0556], ["Ga", 0.4992, 0.3326, 0.0548], ["Ga", 0.6662, 0.6663, 0.0557], ["Ga", 0.8342, 0.0001, 0.0551], ["Ga", 0.6667, 0.1667, 0.0557], ["Ga", 0.8315, 0.4997, 0.0564], ["Ga", 0.0005, 0.8355, 0.0552], ["Ga", 0.0008, 0.3319, 0.0565], ["N", 0.0, 0.5, 0.0692], ["N", 0.1667, 0.8333, 0.0692], ["N", 0.0, 0.0, 0.0692], ["N", 0.1667, 0.3333, 0.0692], ["N", 0.3333, 0.6667, 0.0692], ["N", 0.3333, 0.1667, 0.0692], ["N", 0.5, 0.5, 0.0692], ["N", 0.6667, 0.8333, 0.0692], ["N", 0.5, 0.0, 0.0692], ["N", 0.6667, 0.3333, 0.0692], ["N", 0.8333, 0.6667, 0.0692], ["N", 0.8333, 0.1667, 0.0692], ["Ga", 0.0, 0.5, 0.111], ["Ga", 0.1667, 0.8333, 0.111], ["Ga", 0.0, 0.0, 0.111], ["Ga", 0.1667, 0.3333, 0.111], ["Ga", 0.3333, 0.6667, 0.111], ["Ga", 0.3333, 0.1667, 0.111], ["Ga", 0.5, 0.5, 0.111], ["Ga", 0.6667, 0.8333, 0.111], ["Ga", 0.5, 0.0, 0.111], ["Ga", 0.6667, 0.3333, 0.111], ["Ga", 0.8333, 0.6667, 0.111], ["Ga", 0.8333, 0.1667, 0.111], ["N", 0.1667, 0.6667, 0.1247], ["N", 0.3333, 1.0, 0.1247], ["N", 0.1667, 0.1667, 0.1247], ["N", 0.3333, 0.5, 0.1247], ["N", 0.5, 0.8333, 0.1247], ["N", 0.5, 0.3333, 0.1247], ["N", 0.6667, 0.6667, 0.1247], ["N", 0.8333, 1.0, 0.1247], ["N", 0.6667, 0.1667, 0.1247], ["N", 0.8333, 0.5, 0.1247], ["N", 0.0, 0.8333, 0.1247], ["N", 1.0, 0.3333, 0.1247], ["Ga", 0.1667, 0.6667, 0.1666], ["Ga", 0.3333, 1.0, 0.1666], ["Ga", 0.1667, 0.1667, 0.1666], ["Ga", 0.3333, 0.5, 0.1666], ["Ga", 0.5, 0.8333, 0.1666], ["Ga", 0.5, 0.3333, 0.1666], ["Ga", 0.6667, 0.6667, 0.1666], ["Ga", 0.8333, 1.0, 0.1666], ["Ga", 0.6667, 0.1667, 0.1666], ["Ga", 0.8333, 0.5, 0.1666], ["Ga", 0.0, 0.8333, 0.1666], ["Ga", 1.0, 0.3333, 0.1666], ["N", 0.0, 0.5, 0.1803], ["N", 0.1667, 0.8333, 0.1803], ["N", 0.0, 0.0, 0.1803], ["N", 0.1667, 0.3333, 0.1803], ["N", 0.3333, 0.6667, 0.1803], ["N", 0.3333, 0.1667, 0.1803], ["N", 0.5, 0.5, 0.1803], ["N", 0.6667, 0.8333, 0.1803], ["N", 0.5, 0.0, 0.1803], ["N", 0.6667, 0.3333, 0.1803], ["N", 0.8333, 0.6667, 0.1803], ["N", 0.8333, 0.1667, 0.1803], ["Ga", 0.0, 0.5, 0.2221], ["Ga", 0.1667, 0.8333, 0.2221], ["Ga", 0.0, 0.0, 0.2221], ["Ga", 0.1667, 0.3333, 0.2221], ["Ga", 0.3333, 0.6667, 0.2221], ["Ga", 0.3333, 0.1667, 0.2221], ["Ga", 0.5, 0.5, 0.2221], ["Ga", 0.6667, 0.8333, 0.2221], ["Ga", 0.5, 0.0, 0.2221], ["Ga", 0.6667, 0.3333, 0.2221], ["Ga", 0.8333, 0.6667, 0.2221], ["Ga", 0.8333, 0.1667, 0.2221], ["N", 0.1667, 0.6667, 0.2358], ["N", 0.3333, 1.0, 0.2358], ["N", 0.1667, 0.1667, 0.2358], ["N", 0.3333, 0.5, 0.2358], ["N", 0.5, 0.8333, 0.2358], ["N", 0.5, 0.3333, 0.2358], ["N", 0.6667, 0.6667, 0.2358], ["N", 0.8333, 1.0, 0.2358], ["N", 0.6667, 0.1667, 0.2358], ["N", 0.8333, 0.5, 0.2358], ["N", 0.0, 0.8333, 0.2358], ["N", 1.0, 0.3333, 0.2358], ["H", 0.3333, 1.0, 0.2576], ["H", 0.1667, 0.1667, 0.2576], ["H", 0.3333, 0.5, 0.2576], ["H", 0.5, 0.8333, 0.2576], ["H", 0.6667, 0.6667, 0.2576], ["H", 0.6667, 0.1667, 0.2576], ["H", 0.8333, 0.5, 0.2576], ["H", 0.0, 0.8333, 0.2576], ["H", 1.0, 0.3333, 0.2576], ["O", 0.3872, 0.4737, 0.8077], ["O", 0.6773, 0.8124, 0.9611], ["O", 0.1277, 0.0816, 0.6881], ["O", 0.9742, 0.4989, 0.6355], ["Sc", 0.6861, 0.9708, 0.8771], ["O", 0.3351, 0.5226, 0.6953], ["Sc", 0.9682, 0.1702, 0.8229], ["Hf", 0.1698, 0.9565, 0.6625], ["O", 0.6102, 0.0726, 0.8541], ["O", 0.2671, 0.9723, 0.9021], ["O", 0.3511, 0.9996, 0.801], ["O", 0.832, 0.1258, 0.6381], ["O", 0.8175, 0.78, 0.8633], ["O", 0.776, 0.0276, 0.8008], ["Hf", 0.3407, 0.8618, 0.7108], ["O", 0.3017, 0.1941, 0.7997], ["Hf", 0.4669, 0.657, 0.6653], ["Sc", 0.7459, 0.4981, 0.7741], ["O", 0.5362, 0.0377, 0.6401], ["O", 0.5776, 0.2315, 0.9105], ["O", 0.8098, 0.6567, 0.6395], ["O", 0.3285, 0.1161, 0.6391], ["O", 0.6031, 0.1306, 0.7878], ["Hf", 0.7936, 0.2004, 0.7722], ["Sc", 0.5458, 0.3672, 0.9377], ["O", 0.875, 0.052, 0.8594], ["O", 0.1563, 0.6623, 0.9118], ["Sc", 0.1917, 0.3155, 0.8723], ["Hf", 0.4811, 0.3814, 0.8297], ["Sc", 0.4442, 0.1685, 0.7748], ["O", 0.8541, 0.0632, 0.6895], ["O", 0.9553, 0.3051, 0.7358], ["O", 0.1534, 0.7888, 0.6878], ["Hf", 0.6783, 0.009, 0.6661], ["O", 0.5036, 0.5298, 0.64], ["O", 0.8412, 0.6594, 0.9635], ["Hf", 0.7401, 0.8678, 0.7737], ["O", 0.4135, 0.6384, 0.9114], ["O", 0.2982, 0.6458, 0.6412], ["Hf", 0.5181, 0.5615, 0.7314], ["Sc", 0.1014, 0.0164, 0.7735], ["O", 0.6632, 0.3109, 0.9614], ["O", 0.1075, 0.1369, 0.9056], ["O", 0.3124, 0.513, 0.7532], ["O", 0.1625, 0.8759, 0.9618], ["O", 0.9068, 0.5729, 0.8018], ["O", 0.7748, 0.7448, 0.7992], ["O", 0.0336, 0.4687, 0.6911], ["Hf", 0.9846, 0.9706, 0.8771], ["O", 0.6589, 0.5609, 0.9111], ["O", 0.5555, 0.9928, 0.9621], ["O", 0.3371, 0.92, 0.8511], ["O", 0.1514, 0.8021, 0.6353], ["Sc", 0.2698, 0.3395, 0.7771], ["O", 0.3511, 0.6937, 0.9611], ["Hf", 0.2293, 0.5519, 0.9289], ["O", 0.3536, 0.0441, 0.6918], ["Sc", 0.013, 0.1365, 0.6585], ["Sc", 0.9438, 0.1038, 0.7278], ["O", 0.9659, 0.8666, 0.9159], ["O", 0.6351, 0.3504, 0.6389], ["O", 0.025, 0.061, 0.9594], ["Sc", 0.381, 0.6271, 0.8335], ["O", 0.2675, 0.0754, 0.7458], ["O", 0.5441, 0.9693, 0.9083], ["O", 0.0956, 0.3626, 0.8422], ["Hf", 0.8265, 0.3522, 0.7081], ["O", 0.9233, 0.9359, 0.7515], ["O", 0.1299, 0.1324, 0.848], ["O", 0.415, 0.1996, 0.8527], ["O", 0.6905, 0.5941, 0.7468], ["O", 0.6067, 0.6342, 0.6915], ["O", 0.6729, 0.1816, 0.6872], ["O", 0.4859, 0.8436, 0.6877], ["O", 0.1993, 0.6001, 0.7955], ["O", 0.513, 0.4916, 0.9612], ["O", 0.9913, 0.6199, 0.8529], ["O", 0.1622, 0.2648, 0.7252], ["Hf", 0.1698, 0.7562, 0.8749], ["O", 0.4198, 0.3509, 0.7451], ["Hf", 0.1736, 0.0103, 0.9348], ["O", 0.7893, 0.4917, 0.6929], ["O", 0.6585, 0.5391, 0.8439], ["Hf", 0.6757, 0.156, 0.9357], ["Hf", 0.6097, 0.6403, 0.8755], ["O", 0.1181, 0.3741, 0.906], ["Hf", 0.5085, 0.9815, 0.8184], ["O", 0.144, 0.3047, 0.6397], ["Hf", 0.0454, 0.5107, 0.8237], ["Hf", 0.3548, 0.7122, 0.7667], ["Hf", 0.8958, 0.72, 0.8287], ["Hf", 0.5106, 0.1851, 0.6637], ["O", 0.5505, 0.7376, 0.7529], ["O", 0.402, 0.4671, 0.8634], ["O", 0.4699, 0.7969, 0.8035], ["Hf", 0.7798, 0.7352, 0.934], ["O", 0.8528, 0.2076, 0.9623], ["O", 0.5769, 0.3603, 0.7949], ["O", 0.7491, 0.3426, 0.7484], ["O", 0.5504, 0.7677, 0.8562], ["O", 0.1458, 0.3802, 0.9603], ["O", 0.0265, 0.9833, 0.6378], ["Sc", 0.4614, 0.0795, 0.8825], ["Hf", 0.1188, 0.6249, 0.6596], ["Hf", 0.1659, 0.4548, 0.7204], ["O", 0.3422, 0.1809, 0.9556], ["O", 0.4053, 0.9029, 0.7499], ["Hf", 0.5277, 0.8149, 0.9351], ["O", 0.2338, 0.6653, 0.7282], ["O", 0.6822, 0.8199, 0.9065], ["Hf", 0.3047, 0.2051, 0.713], ["O", 0.4797, 0.3232, 0.6873], ["O", 0.9158, 0.3164, 0.8042], ["O", 0.0679, 0.1798, 0.7835], ["O", 0.6293, 0.831, 0.642], ["O", 0.2268, 0.6367, 0.8523], ["Hf", 0.0038, 0.2071, 0.9342], ["O", 0.8199, 0.1341, 0.9116], ["Hf", 0.2411, 0.0321, 0.8328], ["O", 0.0598, 0.8986, 0.8071], ["O", 0.7598, 0.0406, 0.7466], ["O", 0.0825, 0.8771, 0.8587], ["Hf", 0.6718, 0.524, 0.6653]]}, "definitions": "The barrier for holes is the channel's valence edge less the insulator's, and that for electrons is the insulator's conduction edge less the channel's. By our own rule, the glass's valence edge passes over one filled level for every 20 anions, which in oxides usually puts it 0.2 to 0.7 eV under the highest, and with nitrogen can put it further. Its conduction edge passes over up to as many empty levels that are spread over fewer than ten atoms.", "run_times": ["r²SCAN and HSE06 on the channel's crystal (4 atoms): 11 s on 16 vCPUs (Intel Xeon).", "melt, quench and vibrations of the glass with PET-MAD, 6 runs (97 atoms): 1,925 to 2,149 s each on 4 vCPUs (AMD EPYC).", "r²SCAN relaxation of the glass in the DFT code, 6 runs (97 atoms): 108 to 354 s each on 16 vCPUs (AMD EPYC, Intel Xeon).", "levels of the glass in the DFT code, once with HSE06 and twice with dielectric-dependent PBE0, 6 runs (97 atoms): 325 to 1,279 s each on 16 vCPUs (AMD EPYC, Intel Xeon).", "melt and quench of the insulator on the channel with PET-MAD, 10 runs (291 atoms): 1,119 to 1,877 s each on 16 vCPUs (AMD EPYC).", "r²SCAN relaxation of the stack in the DFT code, 10 runs (381 atoms): 433 to 1,023 s each on 16 vCPUs (AMD EPYC, Intel Xeon)."]}